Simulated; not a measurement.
{"formula": "Ti5VCo4", "space_group": "P4/mmm", "property": "magnetic ground state among collinear orders", "method": {"name": "r²SCAN", "program": "dft", "known_error": "On metals of V to Ni other than oxides and halides in our tests, it told rightly whether a magnet has a net moment or is an antiferromagnet in 82 of 96, made strong magnets' net moments 14% too large on average, and gave moments to 13 of 22 that have no magnetic order. Its competing phases and elements may have used any of our builds. Put on one zero, their energies agreed within 0.13 meV per atom in nine of ten, but about one magnetic run in fifty ended in another state."}, "notes": ["The moments are spins alone, and a site's is that within a sphere whose radius is about 0.4 of its atom's shortest bond.", "A label such as Ti1 counts that element's sites, in the structure's order.", "The polarisation is averaged over about 0.1 eV.", "Moments that are too large can reverse the polarisation's sign, as they do in iron.", "r²SCAN puts the magnetic metals Cr, Fe and Co too low in energy beside many of their compounds, so one that has been made can seem unstable, most of all where that element is among its competing phases.", "In our tests r²SCAN made most magnetic metals' net moments too large, a few by over half. A weak moment can be several times too large, and even a large one may not be real."], "caution": "Some of these results are doubtful; see the notes after them.", "values": {"magnetic_order": "ferrimagnetic", "kind_of_order_is_decided_in_this_method": true, "net_moment_μB_per_formula_unit": 1.35, "magnetisation_T": 0.11, "site_moments_μB": {"Ti1": -0.31, "Ti2": -0.33, "Ti3": -0.15, "V": -1.38, "Co1": 1.42, "Co2": 1.28}, "spin_polarisation_at_fermi_level_percent": 46, "list_of_orders": [{"order": "the ground state's order (spins opposed in none of the Co1–Co2 pairs at 2.93 Å, none of the Co1–Co1 pairs at 2.98 Å, all of the Co2–V pairs at 3.18 Å and all of the Co1–V pairs at 6.11 Å)", "energy_meV_per_magnetic_atom": 0}, {"order": "spins opposed in half of the Co1–Co2 pairs at 2.93 Å, none of the Co1–Co1 pairs at 2.98 Å, half of the Co2–V pairs at 3.18 Å and none of the Co1–V pairs at 6.11 Å (1.0 μB on V)", "energy_meV_per_magnetic_atom": 22}, {"order": "spins opposed in half of the Co1–Co2 pairs at 2.93 Å, none of the Co1–Co1 pairs at 2.98 Å, half of the Co2–V pairs at 3.18 Å and all of the Co1–V pairs at 6.11 Å (1.0 μB on V)", "energy_meV_per_magnetic_atom": 22}, {"order": "spins opposed in all of the Co1–Co2 pairs at 2.93 Å, none of the Co1–Co1 pairs at 2.98 Å, all of the Co2–V pairs at 3.18 Å and none of the Co1–V pairs at 6.11 Å", "energy_meV_per_magnetic_atom": 27}]}, "structure": {"cell": {"a": 3.003, "c": 15.202}, "sites": [["Ti", "1a", 0, 0, 0], ["Ti", "2g", 0, 0, 0.1959], ["Ti", "2g", 0, 0, 0.3925], ["V", "1d", 0.5, 0.5, 0.5], ["Co", "2h", 0.5, 0.5, 0.098], ["Co", "2h", 0.5, 0.5, 0.291]], "relaxed_in": "r²SCAN", "starting_structure": "a calculated one from the Alexandria database"}, "ground_state": {"method": "r²SCAN", "program": "dft", "energy_above_hull_meV_per_atom": 18}, "notes_on_the_results": {"notes": ["By their coarse meshes of k-points, the list's energies can be several meV off.", "Spins are parallel out to 3.00 Å, and opposed in all of the Co2–V pairs at 3.18 Å and in none of the Co1–Co2 pairs at 4.20 Å.", "This is the lowest state found from 31 collinear starts. The list's distances and energies, per V or Co atom, are from rougher runs with fewer k-points, on the structure relaxed from parallel spins. Some spins of a parallel start turned over by themselves, so there is no relaxed parallel state to compare with. The list leaves out further states, from +25 up."]}}